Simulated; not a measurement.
{"formula": "Hf2ZrRu", "space_group": "P4/mmm", "property": "relaxed structure and formation energy", "method": {"name": "r²SCAN", "program": "dft", "known_error": "On alloys and other crystals with few anions or none in our tests, it missed measured formation enthalpies by 0.05 eV per atom and volumes by 1.5% on average. Its competing phases and elements may have used any of our builds. Put on one zero, their energies agreed within 0.13 meV per atom in nine of ten, but about one magnetic run in fifty ended in another state."}, "notes": ["A learned potential took the relaxation's first steps, and DFT finished it. No distortion of lower symmetry was looked for, except any that an order of spins or orbitals brings, so the crystal may be unstable against one.", "The values with spin–orbit coupling rest on a further run, with no atom moved. All the others leave it out.", "The hull is built from a list of measured and predicted phases of these elements, in the same method. Most of those were relaxed by a learned potential and then loosely by DFT, which in a few left the potential's cell as it was.", "In our tests the cohesive energies of 22 transition metals missed by 0.4 eV per atom on average, and a compound carries its elements' errors in proportion.", "The states at the Fermi level are averaged over about 0.1 eV.", "The formation energy is relative to hcp Hf, ω-Zr (lower in r²SCAN than its usual form) and hcp Ru.", "Our list of phases has no other structure of this formula, so none was compared."], "structure": {"cell": {"a": 3.249, "c": 7.457}, "sites": [["Hf", "2g", 0, 0, 0.2858], ["Zr", "1c", 0.5, 0.5, 0], ["Ru", "1d", 0.5, 0.5, 0.5]], "relaxed_in": "r²SCAN", "before_relaxation": {"source": "a calculated one from the Alexandria database", "space_group": "P4/mmm", "cell": {"a": 3.258, "c": 7.456}, "sites": [["Hf", "2g", 0, 0, 0.2846], ["Zr", "1c", 0.5, 0.5, 0], ["Ru", "1d", 0.5, 0.5, 0.5]]}}, "values": {"formation_energy_eV_per_atom": -0.378, "energy_above_hull_meV_per_atom": 65, "cohesive_energy_eV_per_atom": 6.56, "band_gap_eV": 0.0, "states_at_fermi_level_per_eV_per_atom": 0.83, "unenhanced_sommerfeld_coefficient_mJ_per_K2_per_mol_of_atoms": 1.97, "density_g_per_cm3": 11.59, "volume_Å3_per_atom": 19.68, "magnetic_order": "none", "formation_energy_with_spin_orbit_eV_per_atom": -0.385, "band_gap_with_spin_orbit_eV": 0.0, "states_at_fermi_level_with_spin_orbit_per_eV_per_atom": 0.84, "dimensions_of_bonding": 3, "is_polar": false, "nearest_neighbours_Å": {"Hf–Ru": 2.8, "Hf–Zr": 3.13}, "neighbours": {"Hf": "4 Ru at 2.80 Å, 4 Zr at 3.13 Å and 5 Hf (1 at 3.19 and 4 at 3.25 Å)", "Zr": "8 Hf at 3.13 Å and 4 Zr at 3.25 Å", "Ru": "8 Hf at 2.80 Å and 4 Ru at 3.25 Å"}, "shortest_distances_of_other_pairs_Å": {"Zr–Ru": 3.73}, "lowest_mixture_of_other_formulas": [{"formula": "HfRu", "space_group": "Pm-3m", "share_of_atoms": 0.5, "formation_energy_eV_per_atom": -0.864, "structure_is_from": "the Materials Project"}, {"formula": "HfZr2", "space_group": "P6/mmm", "share_of_atoms": 0.375, "formation_energy_eV_per_atom": -0.03, "structure_is_from": "OQMD"}, {"formula": "Hf", "share_of_atoms": 0.125}], "energy_above_that_mixture_meV_per_atom": 65}, "notes_on_the_results": {"notes": ["No lower state came from starting with parallel or opposed spins."]}, "run_times": {"relaxation_and_ground_state": ["The learned potential PET-MAD, first guess at the structure, which DFT may not use (4 atoms): 15 s on 4 vCPUs (AMD EPYC).", "r²SCAN single point, 11 runs: from 6 s (4 atoms, 512 k-points, light settings) to 31 s (8 atoms, 256 k-points, spin-polarised, light settings) on 4 vCPUs, summing to 2.5 min.", "r²SCAN relaxation (4 atoms, 486 k-points, 5 steps): 18 s on 4 vCPUs (AMD EPYC).", "r²SCAN relaxation (4 atoms, 2,700 k-points, 4 steps): 12 s on 16 vCPUs (AMD EPYC).", "r²SCAN single point with band energies (4 atoms, 576 k-points, bands at 234 k-points): 12 s on 4 vCPUs (AMD EPYC).", "r²SCAN single point with density of states (4 atoms, 2,000 k-points): 21 s on 4 vCPUs (Intel Xeon).", "r²SCAN+SOC single point with density of states (4 atoms, 2,000 k-points): 20 s on 16 vCPUs (AMD EPYC).", "Together these used 23 vCPU-minutes."]}}